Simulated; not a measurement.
{"formula": "Sr7Sn3N2", "space_group": "Cmmm", "property": "band gap", "method": {"name": "HSE06, without phonons or spin–orbit coupling, but for the values that name the coupling", "program": "dft", "known_error": "In our tests HSE06 closed several narrow gaps, of up to 0.3 eV, and an optical one of 0.75 eV. A zero can also be false where the real crystal has a lower symmetry."}, "notes": ["The calculation keeps the crystal's symmetry, so it could miss a gap that needs orbitals or charges to order, or atoms to pair."], "values": {"band_gap_eV": 0.0, "band_gap_with_spin_orbit_eV": 0.0}, "structure": {"cell": {"a": 5.16, "b": 25.616, "c": 5.284}, "sites": [["Sr", "2a", 0, 0, 0], ["Sr", "4i", 0, 0.1991, 0], ["Sr", "4i", 0, 0.4024, 0], ["Sr", "4j", 0, 0.0964, 0.5], ["Sn", "2c", 0.5, 0, 0.5], ["Sn", "4j", 0, 0.2886, 0.5], ["N", "4i", 0, 0.1047, 0]], "relaxed_in": "r²SCAN", "starting_structure": "a calculated one from the Open Quantum Materials Database"}, "ground_state": {"method": "r²SCAN", "program": "dft", "energy_above_hull_meV_per_atom": 0, "band_gap_eV": 0.0, "band_gap_with_spin_orbit_eV": 0.0, "magnetic_order": "none"}, "notes_on_the_results": {"notes": ["The valence and conduction bands overlap, by at least 0.55 eV.", "When HSE06 is made self-consistent with spin–orbit coupling, any gap is still under 0.05 eV."]}, "run_times": {"this_property": ["HSE06 single point with band energies (12 atoms, 60 k-points, bands at 7 k-points): 36 s on 16 vCPUs (AMD EPYC).", "HSE06+SOC single point with band energies (12 atoms, 60 k-points, bands at 4 k-points): 2.7 min on 32 vCPUs (AMD EPYC).", "Together these used 97 vCPU-minutes."]}}